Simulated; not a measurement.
{"property": "hyperfine couplings of a paramagnetic defect, as ESR and ENDOR would see them", "host": "monoclinic HfO₂", "formula": "HfO2", "defect": "Ru on a site of Hf", "symbol": "Ru_Hf", "charge": -1, "spin_S": "1/2", "method": "Every coupling is calculated by DFT, and not measured, in the plane-wave PAW program VASP 6.6.1 (a patched build), with the tensors as in Szász, Hornos, Marsman and Gali (Phys. Rev. B 88, 075202). Each is under its method's name: the screened hybrid HSE06; DD-PBE0, an unscreened hybrid with a share of 1/ε∞ = 0.22 of exact exchange (with ε∞ from r²SCAN in our DFT code); the meta-GGA r²SCAN; or the GGA PBEsol. With less exact exchange a trapped carrier tends to spread further. The cell has 144 sites, on r²SCAN's lattice from our DFT code, with the Γ point alone, a cutoff of 400 eV and the PAW files Hf_sv, O and Ru_sv_GW. The starting structure and the spin came from an earlier search over sites, shapes and spins, in r²SCAN and HSE06 in our DFT code. HSE06 relaxed it at that spin, aiming at forces under 0.05 eV/Å. Each method was then made self-consistent at that one structure and spin, from HSE06's orbitals. The contact term includes VASP's perturbative term for the core's polarisation at O and Ru, which VASP finds with a GGA's potential in every method. It leaves out the frozen core's polarisation at Hf. No quadrupole coupling is given for Hf, as the field gradient there depends too much on the PAW file or on spin–orbit coupling. The calculation is scalar-relativistic, with no spin–orbit coupling, and so has no g shift and no orbital term. It has no vibrations either. Nuclear spins, moments and abundances are from EasySpin's table, after Stone (IAEA INDC(NDS)-0658 and 0650).", "lab_check": "For transition-metal guests' own nuclei, the method missed its check against 28 measured couplings: HSE06's median error in a coupling's size was 39%, with 8 within 30%. DD-PBE0's was 39%, r²SCAN's 51% and PBEsol's 48%. Even the 16 d³ and d⁵ ions of V to Fe, which have little orbital moment, were all too small in size in HSE06, by 30 to 57%. The 5 d⁷ and d⁸ ions of Co, Ni and Cu, whose orbital term is left out, were all too large, by 15 to 216%. For nuclei other than transition-metal guests' own, the method passed its check against 73 measured couplings of 45 centres: HSE06's median error in a coupling's size was 7%, with 65 within 30%. DD-PBE0's was 7%, r²SCAN's 10% and PBEsol's 19%. HSE06's median error in 16 measured quadrupole couplings' sizes was 8%, and 58 of 71 centres had the point group of their source's model. Signs weren't checked, and many of the measured values were read from abstracts or from others' tables. Another 8 measured centres have no finished calculation.", "known_error": "In tests in HSE06 on a few centres, the largest coupling of the atom with the most spin changed by up to 7% in a cell twice as large (5 centres, in SiC, AlN, Si₃N₄ and HfO₂), by up to 3% with a higher cutoff and finer grids (9 centres), and by under 1% when relaxed further (10). In the first two of those tests, weaker couplings changed by up to 11% and 6%. All of those were at the Γ point. For five more centres in smaller cells of InGaZnO₄, In₂O₃ and ZnO, three of them at a mean-value point, the higher cutoff and finer grids changed none by over 4%. In narrower gaps the spin reaches further, and the errors are larger: for Se⁺ in Si, in PBEsol, 512 sites on a mesh changed the nearest Si's coupling by about 20%, and a weaker one by over a factor of two. Each PAW file was tested on a few small radicals or free ions, against all-electron X2C in PySCF in the same functional, with the coupling's operator by our own code. Each isotope below has VASP's error in a for the worst test with s-like spin, and for the worst with pure p or d spin, whose a comes from polarisation alone, where there was such a test. Those errors are percentages of the all-electron HSE06 value, and a positive one lies on the side away from zero. With p or d spin, much of r²SCAN's and PBEsol's difference from HSE06 in a is this error in the core's treatment, so b and the atoms' spins compare the functionals more fairly. The field gradients weren't tested in that way. Quadrupole couplings of B, Zn, Ga, Ge and In may be somewhat off. Searching 47 defects again, with three times the random moves, found a state that was over 0.1 eV lower at 5 of their 154 stable charges (3%), all in oxides.", "definitions": "Couplings are for H = S·A·I, with the state's whole spin S, and include the sign of the isotope's magnetic moment. The isotropic part a is the contact term. The axial part b is half of the dipolar principal value of largest size, so an axial tensor has a + 2b along its axis and a − b across it. At g = 2, 28.0 MHz splits a line by 1 mT. Vzz is the electric field gradient's principal value of largest size, and η is |Vxx − Vyy|/|Vzz|. In the methods other than HSE06, b and Vzz are from the principal values whose axes lie nearest to HSE06's. An atom's spin is the net spin, in electrons, of all the space that is nearer to it than to any other atom, so a vacancy's is shared among its neighbours. The parts by angular momentum are those within its PAW sphere, which misses much of a diffuse orbital and can take in some of a neighbour's. Places are in Å from the defect's middle. They and the axes are in the Cartesian frame of the primitive cell below. A small v is a vacancy.", "notes": ["Spin lies in the d shell of Ru. Except in high-spin d⁵ and octahedral d³, the missing orbital term can change its couplings by up to a factor of three, or even their sign.", "The quadrupole coupling of Ru may be somewhat off, through its PAW file."], "structure_in_HSE06": {"in_words": "One Ru lies on a 7-fold site of Hf, with 6 O at 1.99 to 2.23 Å.", "atoms_as_element_x_y_z_spin": ["Ru 0.00 0.00 0.00 0.86", "O 1.71 -1.02 0.10 0.03", "O 0.73 0.77 1.69 0.02", "O 1.09 1.54 -0.91 0.00", "O -1.12 -1.49 1.02 0.00", "O -1.64 1.19 0.79 0.02", "O -0.71 -1.35 -1.63 0.01", "O -1.31 1.24 -1.96 0.04"]}, "spin_on_all_atoms_by_element": {"HSE06": {"Hf": 0.01, "O": 0.13, "Ru": 0.86}, "DD-PBE0": {"Hf": 0.01, "O": 0.13, "Ru": 0.86}, "r²SCAN": {"Hf": 0.01, "O": 0.14, "Ru": 0.84}, "PBEsol": {"Hf": 0.01, "O": 0.18, "Ru": 0.8}}, "isotopes": {"¹⁰¹Ru": {"I": "5/2", "γ/2π_MHz/T": -2.195, "Q_barn": 0.46, "natural_abundance_percent": 17.06, "tests_on_radicals": {"with pure d spin": {"all_electron_a_in_HSE06_MHz": 149, "VASP's_error_percent": {"HSE06": 1, "r²SCAN": 4, "PBEsol": 0}}}}, "¹⁷O": {"I": "5/2", "γ/2π_MHz/T": -5.774, "Q_barn": -0.0256, "natural_abundance_percent": 0.038, "tests_on_radicals": {"with s-like spin": {"all_electron_a_in_HSE06_MHz": -275, "VASP's_error_percent": {"HSE06": 3, "r²SCAN": 15, "PBEsol": 6}}, "with pure p spin": {"all_electron_a_in_HSE06_MHz": -58.8, "VASP's_error_percent": {"HSE06": 5, "r²SCAN": 69, "PBEsol": 19}}, "VASP's_error_in_b_in_HSE06_percent": 2}}, "¹⁷⁷Hf": {"I": "7/2", "γ/2π_MHz/T": 1.728, "Q_barn": 3.37, "natural_abundance_percent": 18.6, "tests_on_radicals": {"with pure d spin": "none", "with s-like spin": {"all_electron_a_in_HSE06_MHz": 511, "VASP's_error_percent": {"HSE06": 10, "r²SCAN": 10, "PBEsol": 12}}, "VASP's_error_in_b_in_HSE06_percent": -7}}}, "about_the_shells": "No symmetry was imposed on the runs. The approximate point group has those of the crystal's operations that keep the nearby atoms within 0.07 Å (0.2 Å in a flexible network, if its bonds match), and the main spins and their couplings within 15%, in HSE06 or on a mesh if one was run. Spins and tensors are averaged over it, since the supercell and its k-point often have less symmetry than the defect. Where they split like nuclei by more than that, the group found is too low. A shell is the nuclei of one element that lie about as far from the defect's middle and whose principal values match within about 5% of the largest, by symmetry or by chance. Its values are their mean, and its place, neighbours and axis are those of one of them. Only the defect's own atoms, those with the most spin and the most strongly coupled are given, and none that lies nearly as close to the defect's image in the next cell. The values are for one frozen structure, whose spin can be gathered on fewer atoms than ESR finds. A real centre that hops or tunnels between like distortions shows their average, and one on another of the host's sites may differ.", "approximate_point_group": "C1", "shells": [{"nucleus": "¹⁰¹Ru", "count": 1, "role": "the defect's own and the one with the most spin in HSE06", "place_Å": "0.00 0.00 0.00", "neighbours": "6 O at 1.99 to 2.23 Å", "spin_on_each_atom": {"HSE06": 0.865, "DD-PBE0": 0.86, "r²SCAN": 0.845, "PBEsol": 0.804}, "spin_in_its_sphere_in_HSE06": {"s": 0.004, "p": 0.003, "d": 0.823, "f": 0.001}, "isotropic_a_MHz": {"HSE06": 74.9, "DD-PBE0": 75.5, "r²SCAN": 90.8, "PBEsol": 44.7}, "core's_part_of_a_in_HSE06_MHz": 22.4, "axial_b_MHz": {"HSE06": -29.7, "DD-PBE0": -29.8, "r²SCAN": -23.0, "PBEsol": -31.6}, "principal_values_in_HSE06_MHz": [131, 77.7, 15.6], "quadrupole_coupling_eQVzz/h_MHz": {"HSE06": 141, "DD-PBE0": 140, "r²SCAN": 130, "PBEsol": 131}, "η_in_HSE06": 0.9}, {"nucleus": "¹⁷O", "count": 1, "place_Å": "-1.31 1.24 -1.96", "from_the_nearest_atom_with_the_most_spin_Å": 2.66, "neighbours": "3 Hf at 2.08 to 2.13 Å", "spin_on_each_atom": {"HSE06": 0.044, "DD-PBE0": 0.045, "r²SCAN": 0.049, "PBEsol": 0.058}, "spin_in_its_sphere_in_HSE06": {"s": 0.003, "p": 0.032}, "isotropic_a_MHz": {"HSE06": -25.5, "DD-PBE0": -25.5, "r²SCAN": -28.7, "PBEsol": -25.9}, "core's_part_of_a_in_HSE06_MHz": 5.11, "axial_b_MHz": {"HSE06": -6.75, "DD-PBE0": -6.89, "r²SCAN": -7.57, "PBEsol": -8.38}, "principal_values_in_HSE06_MHz": [-39.1, -18.8, -18.8], "axis_of_b_in_HSE06": "0.47 -0.50 0.73", "quadrupole_coupling_eQVzz/h_MHz": {"HSE06": 1.49, "DD-PBE0": 1.44, "r²SCAN": 1.33, "PBEsol": 1.02}, "η_in_HSE06": 0.47}, {"nucleus": "¹⁷⁷Hf", "count": 1, "place_Å": "2.43 -0.36 1.97", "from_the_nearest_atom_with_the_most_spin_Å": 3.15, "neighbours": "7 O at 2.04 to 2.24 Å", "spin_on_each_atom": {"HSE06": 0.001, "DD-PBE0": 0.001, "r²SCAN": 0.001, "PBEsol": 0.002}, "isotropic_a_MHz": {"HSE06": 17.4, "DD-PBE0": 17.8, "r²SCAN": 18.6, "PBEsol": 21.8}, "axial_b_MHz": {"HSE06": 0.54, "DD-PBE0": 0.55, "r²SCAN": 0.54, "PBEsol": 0.75}, "principal_values_in_HSE06_MHz": [18.4, 17.2, 16.5], "axis_of_b_in_HSE06": "0.85 -0.02 0.53"}, {"nucleus": "¹⁷O", "count": 1, "place_Å": "-1.64 1.19 0.79", "from_the_nearest_atom_with_the_most_spin_Å": 2.18, "neighbours": "3 Hf at 2.12 to 2.24 Å and 1 Ru at 2.18 Å", "spin_on_each_atom": {"HSE06": 0.019, "DD-PBE0": 0.019, "r²SCAN": 0.022, "PBEsol": 0.023}, "spin_in_its_sphere_in_HSE06": {"s": 0.001, "p": 0.011}, "isotropic_a_MHz": {"HSE06": -10.2, "DD-PBE0": -10.2, "r²SCAN": -12.6, "PBEsol": -9.77}, "core's_part_of_a_in_HSE06_MHz": 1.83, "axial_b_MHz": {"HSE06": -3.78, "DD-PBE0": -3.82, "r²SCAN": -4.35, "PBEsol": -4.04}, "principal_values_in_HSE06_MHz": [-17.8, -6.92, -5.9], "axis_of_b_in_HSE06": "0.84 -0.50 0.22", "quadrupole_coupling_eQVzz/h_MHz": {"HSE06": -2.08, "DD-PBE0": -2.11, "r²SCAN": -2.2, "PBEsol": -2.36}, "η_in_HSE06": 0.4}, {"nucleus": "¹⁷⁷Hf", "count": 1, "place_Å": "-0.49 2.24 2.40", "from_the_nearest_atom_with_the_most_spin_Å": 3.32, "neighbours": "7 O at 2.04 to 2.25 Å", "spin_on_each_atom": {"HSE06": 0.001, "DD-PBE0": 0.001, "r²SCAN": 0.001, "PBEsol": 0.002}, "spin_in_its_sphere_in_HSE06": {"d": 0.001}, "isotropic_a_MHz": {"HSE06": 10.4, "DD-PBE0": 10.7, "r²SCAN": 11.3, "PBEsol": 13.4}, "axial_b_MHz": {"HSE06": 0.57, "DD-PBE0": 0.59, "r²SCAN": 0.59, "PBEsol": 0.73}, "principal_values_in_HSE06_MHz": [11.6, 9.94, 9.8], "axis_of_b_in_HSE06": "-0.52 0.65 0.56"}, {"nucleus": "¹⁷O", "count": 1, "place_Å": "1.71 -1.02 0.10", "from_the_nearest_atom_with_the_most_spin_Å": 1.99, "neighbours": "1 Ru at 1.99 Å and 2 Hf at 2.01 to 2.11 Å", "spin_on_each_atom": {"HSE06": 0.032, "DD-PBE0": 0.033, "r²SCAN": 0.035, "PBEsol": 0.043}, "spin_in_its_sphere_in_HSE06": {"p": 0.016}, "isotropic_a_MHz": {"HSE06": 0.8, "DD-PBE0": 0.67, "r²SCAN": -1.82, "PBEsol": -0.54}, "core's_part_of_a_in_HSE06_MHz": 2.92, "axial_b_MHz": {"HSE06": -6.14, "DD-PBE0": -6.2, "r²SCAN": -6.26, "PBEsol": -6.73}, "principal_values_in_HSE06_MHz": [-11.5, 8.69, 5.19], "axis_of_b_in_HSE06": "-0.34 0.09 0.94", "quadrupole_coupling_eQVzz/h_MHz": {"HSE06": -3.53, "DD-PBE0": -3.51, "r²SCAN": -3.41, "PBEsol": -3.42}, "η_in_HSE06": 0.55}, {"nucleus": "¹⁷O", "count": 1, "place_Å": "-0.71 -1.35 -1.63", "from_the_nearest_atom_with_the_most_spin_Å": 2.23, "neighbours": "3 Hf at 2.13 to 2.23 Å and 1 Ru at 2.23 Å", "spin_on_each_atom": {"HSE06": 0.011, "DD-PBE0": 0.011, "r²SCAN": 0.013, "PBEsol": 0.015}, "spin_in_its_sphere_in_HSE06": {"s": 0.001, "p": 0.004}, "isotropic_a_MHz": {"HSE06": -6.35, "DD-PBE0": -6.46, "r²SCAN": -8.51, "PBEsol": -7.31}, "core's_part_of_a_in_HSE06_MHz": 0.62, "axial_b_MHz": {"HSE06": -2.1, "DD-PBE0": -2.12, "r²SCAN": -2.6, "PBEsol": -2.37}, "principal_values_in_HSE06_MHz": [-10.5, -4.63, -3.86], "axis_of_b_in_HSE06": "0.68 -0.05 0.74", "quadrupole_coupling_eQVzz/h_MHz": {"HSE06": -1.98, "DD-PBE0": -1.99, "r²SCAN": -1.94, "PBEsol": -2.13}, "η_in_HSE06": 0.33}, {"nucleus": "¹⁷O", "count": 1, "place_Å": "0.73 0.77 1.69", "from_the_nearest_atom_with_the_most_spin_Å": 2.0, "neighbours": "1 Ru at 2.00 Å and 2 Hf at 2.04 to 2.06 Å", "spin_on_each_atom": {"HSE06": 0.019, "DD-PBE0": 0.02, "r²SCAN": 0.023, "PBEsol": 0.03}, "spin_in_its_sphere_in_HSE06": {"p": 0.008}, "isotropic_a_MHz": {"HSE06": 0.63, "DD-PBE0": 0.52, "r²SCAN": -1.08, "PBEsol": -0.73}, "core's_part_of_a_in_HSE06_MHz": 1.5, "axial_b_MHz": {"HSE06": -4.89, "DD-PBE0": -4.91, "r²SCAN": -4.96, "PBEsol": -5.51}, "principal_values_in_HSE06_MHz": [-9.14, 7.56, 3.48], "axis_of_b_in_HSE06": "-0.21 0.95 -0.21", "quadrupole_coupling_eQVzz/h_MHz": {"HSE06": -3.61, "DD-PBE0": -3.61, "r²SCAN": -3.55, "PBEsol": -3.61}, "η_in_HSE06": 0.7}], "agreement_between_methods": {"about": "Each is against HSE06. The overlap is 1 − Σ|s − s′|/Σ(|s| + |s′|) over all atoms, and is 1 where their spins are the same. The counts and the mean are over the shells above that have a principal value of 5 MHz or more in HSE06, and the mean is of the changes' sizes, in the principal value whose axis lies nearest to that of HSE06's largest. DD-PBE0 has nearly HSE06's share of exact exchange in this host, so their agreement is little test.", "DD-PBE0": {"overlap_of_the_atoms'_spins": 0.99, "shells_with_the_same_sign_of_a": "8 of 8", "same_strongest_shell": true, "mean_change_in_the_largest_principal_value_percent": 1}, "r²SCAN": {"overlap_of_the_atoms'_spins": 0.98, "shells_with_the_same_sign_of_a": "6 of 8", "same_strongest_shell": true, "mean_change_in_the_largest_principal_value_percent": 16}, "PBEsol": {"overlap_of_the_atoms'_spins": 0.94, "shells_with_the_same_sign_of_a": "6 of 8", "same_strongest_shell": true, "mean_change_in_the_largest_principal_value_percent": 19}}, "host_crystal": {"space_group": "P2_1/c", "primitive_cell_Å": ["5.1136 0.0000 -0.0068", "0.0000 5.1816 0.0000", "-0.8647 0.0000 5.2237"], "supercell_matrix": [[-1, 2, -1], [1, 2, 1], [2, -1, -1]], "nearest_image_Å": 12.4}, "run_times": ["a rough start in PBEsol or PBEsol+U, an HSE06 relaxation, and the couplings in HSE06 and then in the three other methods, in VASP (144 atoms): 11,336 s on 16 vCPUs (AMD EPYC)."]}